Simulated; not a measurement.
{"formula": "C11H11FO2", "space_group": "P2_1", "property": "refractive index and optical absorption", "method": {"name": "r²SCAN+rVV10 by independent particles, moved to HSE06's gap, without excitons, local fields, phonons or spin–orbit coupling", "program": "dft", "known_error": "In our tests on three crystals of molecules or rare-gas atoms the refractive index was 6 to 9% too high, partly because their relaxed cells are denser than the measured ones."}, "notes": ["Local fields, which are strong in a molecule or a molecular ion, would lower the index most along its bonds, and can halve the birefringence, though they hardly changed a carbonate's.", "The onsets rest on HSE06's gap, which is too narrow in such crystals, and leave out excitons, which lower a real edge and so take back much of that error, or reverse it. In our two tests, that gap lay 0.3 and 0.4 eV above the measured edge of absorption.", "Coordinates of k are in the reciprocal axes of the conventional cell.", "The remaining notes are on the crystal's structure and ground state.", "In a crystal of molecules, the gap in r²SCAN+rVV10 was typically 35 to 45% narrower than by G₀W₀ in our tests."], "structure": {"cell": {"a": 9.22, "b": 4.636, "c": 10.818, "beta": 113.47}, "sites": [["C", "2a", 0.0892, 0, 0.2516], ["C", "2a", 0.1109, 0.1929, 0.3716], ["C", "2a", 0.1679, 0.9835, 0.0537], ["C", "2a", 0.1914, 0.095, 0.1801], ["C", "2a", 0.2443, 0.4181, 0.6613], ["C", "2a", 0.2623, 0.0742, 0.9896], ["C", "2a", 0.2852, 0.2544, 0.4479], ["C", "2a", 0.3131, 0.2956, 0.2389], ["C", "2a", 0.3276, 0.4361, 0.5718], ["C", "2a", 0.3815, 0.2756, 0.0457], ["C", "2a", 0.4068, 0.3862, 0.1718], ["H", "2a", 0.0348, 0.4956, 0.8193], ["H", "2a", 0.0467, 0.3958, 0.339], ["H", "2a", 0.0653, 0.0865, 0.4384], ["H", "2a", 0.0753, 0.8261, 0.006], ["H", "2a", 0.1212, 0.7783, 0.2865], ["H", "2a", 0.1456, 0.2701, 0.6378], ["H", "2a", 0.3069, 0.4737, 0.7668], ["H", "2a", 0.351, 0.0505, 0.477], ["H", "2a", 0.4503, 0.5063, 0.6147], ["H", "2a", 0.4538, 0.3416, -0.0073], ["H", "2a", 0.5007, 0.5402, 0.2207], ["O", "2a", 0.2177, 0.657, 0.5705], ["O", "2a", 0.3473, 0.4114, 0.3634], ["F", "2a", 0.2387, 0.9602, 0.8672]], "relaxed_in": "r²SCAN+rVV10", "starting_structure": "a measured one from the Crystallography Open Database"}, "values": {"refractive_index_at_long_wavelengths": 1.71, "electronic_permittivity": 2.94, "refractive_index_at_589_nm": 1.75, "refractive_index_at_589_nm_by_polarisation": {"along b": 1.68, "at 40° from a": 1.69, "at 16° from c": 1.86}, "birefringence_at_long_wavelengths": 0.164, "birefringence_at_589_nm": 0.181, "abbe_number": 30, "onset_of_direct_absorption_at_1_per_μm_eV": 4.7, "onset_above_band_gap_eV": 0.06, "onset_of_direct_absorption_at_10_per_μm_eV": 4.71, "direct_absorption_at_589_nm_per_μm": 0, "efficiency_of_an_ideal_solar_cell_0.5_μm_thick_by_direct_absorption_percent": 0.0}, "ground_state": {"method": "r²SCAN+rVV10", "program": "dft", "energy_above_hull_meV_per_atom": 254, "magnetic_order": "none"}, "notes_on_the_results": {"notes": ["Every transition is moved up by 0.89 eV, which makes the least direct gap 4.70 eV, as in HSE06. The band gap in HSE06 is 4.64 eV, and without phonons nothing is absorbed between the two.", "The transition across r²SCAN+rVV10's least direct gap, at a point near k = (0.08, 0.18, 0.34), is weak: its Kane energy 2|p|²/m is 0.18 eV, as a mean over polarisations. The first transition at that point whose mean Kane energy is 1 eV or more lies 1.97 eV higher. But absorption is strong just above that gap, so the transition across the least direct gap doesn't describe the edge.", "Some polarisation reaches 1 per μm at 4.70 eV, and at 5.07 eV all of them do, a spread of 0.36 eV. The first polarisation lies at 13° from a and the last at 34° from c, 88° apart.", "Up to 12 eV, the mean ε₂, smoothed by 0.1 eV, has peaks of 1.8 at 4.8 eV, 4.3 at 5.8 eV, 3.4 at 6.8 eV and 0.66 at 8.1 eV.", "The remaining notes are on the crystal's structure and ground state.", "Its volume ends 6% smaller than in the measured structure from which it began. The calculation leaves out thermal and zero-point expansion."]}, "run_times": {"this_property": ["HSE06 single point with band energies (50 atoms, 12 k-points, bands at 8 k-points): 30 s on 16 vCPUs (AMD EPYC).", "r²SCAN+rVV10 single point with independent-particle optics (50 atoms, 48 k-points, 185 bands, k·p interpolation between the k-points): 37 s on 16 vCPUs (AMD EPYC).", "r²SCAN+rVV10 single point with independent-particle optics (50 atoms, 48 k-points, 1 k-point for the optics, 72 empty bands): 26 s on 16 vCPUs (AMD EPYC).", "Together these used 25 vCPU-minutes."]}}